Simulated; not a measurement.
{"formula": "Sr2SnS4", "space_group": "Ama2", "property": "point defect", "of": {"defect": "Sn vacancy"}, "method": {"name": "HSE06 supercell at one k-point, with the atoms held where r²SCAN+rVV10 left them after a search in PBEsol, and corrected for its size", "program": "VASP 6.6.1, with our DFT code for the band gap and the permittivities, and pydefect 0.10.1 for the correction", "known_error": "This sort of defect wasn't checked systematically, but donors' levels deeper than 0.1 eV were 0.3 eV from measured ones on average, and anion vacancies' 0.5 eV; it binds localised holes less deeply than our study in r²SCAN, by up to 2 eV in the widest gaps."}, "notes": ["Charges from +4 to −4 were calculated, in a supercell of 56 atoms whose images lie 12.3 Å apart. There, at one mean-value k-point, away from Γ, VASP relaxed 63 defect structures with PBEsol, and then, with r²SCAN+rVV10, the best at each charge that the defect held. A relaxation stops, often at its first step in the second functional, once it is predicted to gain under 4 meV more in the first or 8 meV in the second, and that gain is counted. One that runs out of steps may have up to 50 meV left. The size correction (after Kumagai and Oba) uses a static permittivity of 10.5 to 11.2 by axis.", "The remaining notes are on the crystal's structure and ground state.", "The gap in r²SCAN+rVV10 is typically 20 to 30% too narrow, by our tests."], "caution": "Some of these results are doubtful; see the notes after them.", "structure": {"cell": {"a": 9.981, "b": 10.312, "c": 7.269}, "sites": [["Sr", "4a", 0, 0, 0], ["Sr", "4b", 0.25, 0.1912, 0.4607], ["Sn", "4b", 0.25, 0.2773, 0.9725], ["S", "4b", 0.25, 0.0701, 0.8145], ["S", "4b", 0.25, 0.4396, 0.7378], ["S", "8c", 0.0546, 0.2742, 0.1646]], "relaxed_in": "r²SCAN+rVV10", "starting_structure": "a measured one from the Crystallography Open Database"}, "values": {"stable_charges": null, "transition_levels": null}, "ground_state": {"method": "r²SCAN+rVV10", "program": "our DFT code", "energy_above_hull_meV_per_atom": 20, "magnetic_order": "none"}, "notes_on_the_results": {"notes": ["VASP then ran HSE06 on nine of the defect's structures and on the perfect cell, with the atoms held. Those are the states that were stable in r²SCAN or might become so, and the hybrid hasn't tested any other charge. The valence-band top is the perfect cell's highest level, moved by r²SCAN's step from its k-point to the true top, and the gap of 3.6 eV is HSE06's by our DFT code. These values leave out spin–orbit coupling, which narrows the ground state's gap by 0.02 eV.", "Its levels in HSE06 aren't settled, since not every run finished soundly.", "Counting from the valence-band top, the study from r²SCAN+rVV10's energies, in the same gap, has (+3/+2) at 0.09 eV; (+2/0) at 1.46 eV; (0/−2) at 2.31 eV; (−2/−3) at 2.55 eV; (−3/−4) at 2.71 eV. That study's energy at a charge of −3 isn't plain r²SCAN's, whose self-interaction tends to spread a carrier. The trapped hole's energy is taken from its orbital, as calculated in the same structure without that carrier.", "These further numbers aren't settled. By HSE06's own states, at +3, +2, +1, 0, −1, −2, −3 and −4, (+2/0) lies 1.56 eV above the valence-band top, the metastable (−3/−4) lies 1.26 eV below the conduction-band bottom, (0/−2) lies 1.23 eV below the conduction-band bottom and (−2/−4) lies 0.85 eV below the conduction-band bottom."]}, "run_times": {"this_property": ["Our DFT code, r²SCAN single point, 2 runs (14 atoms): 14 s (32 k-points) and 26 s (108 k-points) on 4 vCPUs (AMD EPYC).", "Our DFT code, r²SCAN single point with band energies (14 atoms, 32 k-points, bands at 55 k-points): 16 s on 16 vCPUs (AMD EPYC).", "Our DFT code, r²SCAN single point with band energies (14 atoms, 32 k-points, bands at 15 k-points): 21 s on 4 vCPUs (AMD EPYC).", "Our DFT code, HSE06 single point with band energies (14 atoms, 18 k-points, bands at 2 k-points): 54 s on 16 vCPUs (AMD EPYC).", "Our DFT code, r²SCAN single point with band energies (14 atoms, 63 k-points, bands at 4 k-points): 15 s on 4 vCPUs (AMD EPYC).", "Our DFT code, r²SCAN DFPT Γ-point phonons, permittivity and Born charges with their ground state (14 atoms, 32 k-points, further k-points of its own for the field's response): 35 s on 16 vCPUs (AMD EPYC).", "pydefect, finite-size charge corrections, 77 runs: 2 to 3 s each on 4 vCPUs, summing to 2.9 min.", "Its runs, timed or not, include those on the perfect crystal, and the semilocal search for the defect's structures."]}}